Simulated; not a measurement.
{"formula": "ScFe6Al6", "space_group": "Immm", "property": "a calculation that gave no result", "of": {"calculation": "magnetocrystalline anisotropy", "settings": {"functional": "r2SCAN", "self-consistent": false}}, "method": {"name": "magnetocrystalline anisotropy, for the crystal as relaxed in r²SCAN", "program": "dft"}, "notes": ["The remaining notes are on the crystal's structure and ground state.", "r²SCAN can give a metal moments that are too large, or that the real one lacks, and can choose the wrong order."], "structure": {"cell": {"a": 4.931, "b": 8.484, "c": 8.528}, "sites": [["Sc", "2a", 0, 0, 0], ["Fe", "4h", 0, 0.2596, 0.5], ["Fe", "8k", 0.25, 0.25, 0.25], ["Al", "4g", 0, 0.3333, 0], ["Al", "4i", 0, 0, 0.3437], ["Al", "4j", 0.5, 0, 0.1854]], "relaxed_in": "r²SCAN", "starting_structure": "a calculated one from the Materials Project"}, "ground_state": {"method": "r²SCAN", "program": "dft", "energy_above_hull_meV_per_atom": 0, "magnetic_order": "ferromagnetic"}, "notes_on_the_results": {"notes": ["The anisotropy is not settled, since the spins' response to spin–orbit coupling comes out unstable. An unstable response may be the method's fault, or the calculated collinear order may be no minimum."]}, "run_times": {"this_calculation": ["r²SCAN single point with force-theorem magnetic anisotropy, stopped by an error, 3 runs (13 atoms, 324 k-points, spin-polarised): 49 to 97 s each on 16 vCPUs (AMD EPYC), summing to 3.3 min."]}}